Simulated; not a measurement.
{"formula": "Sr6Ni2Ag", "space_group": "Immm", "property": "magnetic ground state among collinear orders", "method": {"name": "r²SCAN", "program": "dft", "known_error": "On metals of V to Ni other than oxides and halides in our tests, it told rightly whether a magnet has a net moment or is an antiferromagnet in 82 of 96, made strong magnets' net moments 14% too large on average, and gave moments to 13 of 22 that have no magnetic order. Its competing phases and elements may have used any of our builds. Put on one zero, their energies agreed within 0.13 meV per atom in nine of ten, but about one magnetic run in fifty ended in another state."}, "notes": ["The moments are spins alone, and a site's is that within a sphere whose radius is about 0.4 of its atom's shortest bond.", "A label such as Sr1 counts that element's sites, in the structure's order.", "The polarisation is averaged over about 0.1 eV.", "Moments that are too large can reverse the polarisation's sign, as they do in iron.", "In our tests r²SCAN made most magnetic metals' net moments too large, a few by over half. A weak moment can be several times too large, and even a large one may not be real."], "caution": "Some of these results are doubtful; see the notes after them.", "structure": {"cell": {"a": 10.468, "b": 10.846, "c": 11.115}, "sites": [["Sr", "8l", 0, 0.3011, 0.2094], ["Sr", "8m", 0.1919, 0, 0.1764], ["Sr", "8n", 0.3028, 0.3196, 0], ["Ni", "4g", 0, 0.1057, 0], ["Ni", "4i", 0, 0, 0.3979], ["Ag", "2b", 0, 0.5, 0.5], ["Ag", "2d", 0.5, 0, 0.5]], "relaxed_in": "r²SCAN", "starting_structure": "a calculated one from the Alexandria database"}, "values": {"magnetic_order": "ferromagnetic", "kind_of_order_is_decided_in_this_method": false, "net_moment_μB_per_formula_unit": 1.23, "magnetisation_T": 0.046, "site_moments_μB": {"Sr1": 0.04, "Ni1": 0.18, "Ni2": 0.28}, "spin_polarisation_at_fermi_level_percent": 7, "list_of_orders": [{"order": "another order (0.2 μB on only half of the Ni)", "energy_meV_per_magnetic_atom": -0.3}, {"order": "parallel spins", "energy_meV_per_magnetic_atom": 0}, {"order": "no moments", "energy_meV_per_magnetic_atom": 11.9}]}, "ground_state": {"method": "r²SCAN", "program": "dft", "energy_above_hull_meV_per_atom": 88}, "notes_on_the_results": {"notes": ["By their coarse meshes of k-points, the list's energies can be several meV off.", "The magnetic order is undecided, since the lowest states are too close to rank with confidence. One of them has opposed spins and no net moment, and the values are for another. DFT often gives a metal weak moments that the real one lacks, so this one's may not be real.", "No state is clearly lower than this one, of those found from 14 collinear starts. The list's distances and energies, per Ni, are from rougher runs with fewer k-points, on the structure relaxed from parallel spins. With the two compared states relaxed and with the full k-points, the best other state lies 1.0 meV per Ni higher. One rougher run, whose opposed spins are slight within the atomic spheres, ended 1.6 meV per Ni below parallel spins, and isn't counted among the other states."]}}